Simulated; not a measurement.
{"formula": "C15H8F3NO2", "space_group": "Cc", "property": "band gap", "method": {"name": "HSE06, without phonons or spin–orbit coupling, but for the values that name the coupling", "program": "dft", "known_error": ""}, "notes": ["Coordinates of k are in the reciprocal axes of the conventional cell."], "structure": {"cell": {"a": 27.087, "b": 5.589, "c": 7.75, "beta": 95.44}, "sites": [["C", "4a", 0, 0.0156, 0], ["C", "4a", 0.0035, 0.4574, 0.8216], ["C", "4a", 0.0452, 0.1192, 0.9692], ["C", "4a", 0.047, 0.3369, 0.8816], ["C", "4a", 0.1674, 0.1918, 0.3124], ["C", "4a", 0.2226, 0.2057, 0.3243], ["C", "4a", 0.2457, 0.4088, 0.2655], ["C", "4a", 0.2505, 0.0168, 0.3991], ["C", "4a", 0.2971, 0.4224, 0.2805], ["C", "4a", 0.3018, 0.0292, 0.4144], ["C", "4a", 0.3247, 0.232, 0.3547], ["C", "4a", 0.4048, 0.4272, 0.4538], ["C", "4a", 0.4073, 0.0672, 0.3049], ["C", "4a", 0.4573, 0.3639, 0.4401], ["C", "4a", 0.4589, 0.1473, 0.3528], ["H", "4a", 0.0046, 0.3744, 0.2525], ["H", "4a", 0.0795, 0.0296, 0.0141], ["H", "4a", 0.0826, 0.4126, 0.8596], ["H", "4a", 0.2237, 0.4464, 0.7053], ["H", "4a", 0.2323, 0.1398, 0.9456], ["H", "4a", 0.316, 0.4237, 0.7327], ["H", "4a", 0.3242, 0.1158, 0.972], ["H", "4a", 0.4984, 0.3472, 0.0681], ["O", "4a", 0.3878, 0.4025, 0.0242], ["O", "4a", 0.3927, 0.109, 0.7253], ["N", "4a", 0.3769, 0.243, 0.3693], ["F", "4a", 0.1456, 0.3174, 0.1775], ["F", "4a", 0.1489, 0.2805, 0.4562], ["F", "4a", 0.1506, 0.0351, 0.7952]], "relaxed_in": "r²SCAN+rVV10", "starting_structure": "a measured one from the Crystallography Open Database"}, "values": {"band_gap_eV": 3.88, "gap_type": "direct", "valence_top_at": "zone-boundary point k = (1, 0, 0)", "conduction_bottom_at": "zone-boundary point k = (1, 0, 0)", "least_direct_gap_eV": 3.88, "band_gap_with_spin_orbit_eV": 3.88}, "ground_state": {"method": "r²SCAN+rVV10", "program": "dft", "energy_above_hull_meV_per_atom": 269, "band_gap_eV": 2.99, "magnetic_order": "none"}, "notes_on_the_results": {"notes": ["The conduction bands are as low at Γ, to within 0.01 eV.", "Spin–orbit coupling doesn't change the gap in r²SCAN on this structure, and so is taken not to change HSE06's.", "The remaining notes are on the crystal's structure and ground state.", "Its volume ends 5% smaller than in the measured structure from which it began. The calculation leaves out thermal and zero-point expansion."]}, "run_times": {"this_property": ["HSE06 single point with band energies (58 atoms, 25 k-points, bands at 5 k-points): 82 s on 32 vCPUs (Intel Xeon).", "r²SCAN single point, 2 runs (58 atoms): 28 s (25 k-points) and 31 s (80 k-points) on 16 vCPUs (Intel Xeon).", "r²SCAN single point with band energies, 2 runs (58 atoms, 25 k-points): 18 s (bands at 10 k-points) and 24 s (bands at 54 k-points) on 16 vCPUs.", "r²SCAN+SOC single point with band energies (58 atoms, 25 k-points, with a search for the band edges over many further k-points): 76 s on 16 vCPUs (AMD EPYC).", "Together these used 91 vCPU-minutes.", "Of these, the runs added for a study of the band edges with spin–orbit coupling (methods run: r²SCAN, r²SCAN+SOC) used 47 vCPU-minutes.", "A calculation may also rest on runs that weren't added for it."]}}